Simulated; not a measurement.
{"formula": "Cs3RbK4I8", "space_group": "R-3m", "property": "Bader charges", "method": {"name": "r²SCAN+rVV10, with Bader's analysis of the density", "program": "our DFT code", "known_error": "In our tests on over 100 crystals, our DFT code's and VASP's mean charges of an element differed by 0.01 e in the median, and by about 0.3 e at most, in perchlorates, where our DFT code's match a calculation with all the electrons."}, "notes": ["A Bader charge is not an oxidation state: in a salt it's usually smaller, and in an alloy it also counts how the atoms share the space.", "Our own script averages the atoms' charges, and gives any maximum of the density on a bond between two like atoms of a non-metal or metalloid to those atoms.", "The values leave out spin–orbit coupling.", "The remaining notes are on the crystal's structure and ground state.", "The gap of a halide in r²SCAN+rVV10 is typically 25 to 35% too narrow, by our tests.", "With spin–orbit coupling a gap in r²SCAN+rVV10 is usually too narrow, so it needn't be nearer the real one than the gap without."], "structure": {"cell": {"a": 10.264, "c": 25.515}, "sites": [["Cs", "9d", 0.5, 0, 0.5], ["Rb", "3b", 0, 0, 0.5], ["K", "3a", 0, 0, 0], ["K", "9e", 0.5, 0, 0], ["I", "6c", 0, 0, 0.259], ["I", "18h", 0.1634, 0.8366, 0.5905]], "relaxed_in": "r²SCAN+rVV10", "starting_structure": "a calculated one from the Alexandria database"}, "values": {"mean_charges_e": {"Cs": 0.8, "Rb": 0.83, "K": 0.83, "I": -0.82}, "mean_basin_volumes_Å3": {"Cs": 41.3, "Rb": 31.8, "K": 23.5, "I": 63.8}}, "ground_state": {"method": "r²SCAN+rVV10", "program": "our DFT code", "energy_above_hull_meV_per_atom": 23, "magnetic_order": "none"}, "notes_on_the_results": {"notes": ["The basins leave out 2% of the cell, where the density is under 0.001 electrons per bohr³."]}, "run_times": {"this_property": ["Our DFT code, r²SCAN+rVV10 single point with Bader charges (16 atoms, 4×4×4 k-mesh): 24 s on 16 vCPUs (Intel Xeon)."]}}